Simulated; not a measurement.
{"material": "amorphous Si₈₈B₁₂ oxynitride with 84% N", "family": "silicate glasses and oxynitrides", "design": {"base": "Si", "second": "B", "second_percent": 12, "third": null, "third_percent": 0, "fourth": null, "fourth_percent": 0, "nitrogen": 84}, "nominal_atomic_percent": {"B": 5.07, "N": 48.5, "O": 9.24, "Si": 37.19}, "method": "One cell of this glass, which learned potentials quenched from the melt and DFT then relaxed. One cell's values scatter about the glass's. Springs kept the hot anions from pairing. So fast a quench leaves more disorder than a real glass has, and the composition may really crystallise or unmix. VASP then calculated the cells in r²SCAN+rVV10 at one k-point, without spin. A cell counts as relaxed if no force is over 0.15 eV/Å. A learned potential proposes how the ions follow a strain or a field, and directions in which it slides are pinned. That can leave one cell's modulus a fifth too high. The moduli are Voigt's averages, an upper bound. Neighbours are counted within 1.32 times the cation's usual distance to its three nearest anions, and their means are over the cations. The mean bond length averages each kind of bond's median. The formation energy is from the elements' crystals and molecules, whose runs had their own cutoff and k-meshes, with no correction. The electrons' responses are plain r²SCAN's. The spectrum is of independent electrons on a finer mesh, with the empty bands raised by HSE06's shift. Tauc's line is fitted where α is 30,000 to 200,000 per cm, and no gap is given where it ends well below the cells' lowest transitions. The index is at 633 nm, from ε∞ in a finite field, with that spectrum's dispersion.", "check_against_measurements": {"summary": "Against measurements on dense films and bulk glasses of oxides and oxynitrides, this method's mean error, and its root-mean-square error in a change, were: density 1% low and 5% (45 cases); Young's modulus 18% low and 21% (29 cases); index 1% high and 3% (34 cases); dielectric constant κ 3% low and 37% (76 cases); Tauc gap 13% low and 23% (31 cases, and 1 with no value). Over amorphous materials of all sorts, they were 1% high and 2% for 50 bond lengths, and 1% high and 13% for 53 coordination numbers. No formation energy or thermal conductivity was compared.", "properties": {"density": {"bar": "met", "least_change_taken_as_resolved": "12%"}, "Young's modulus": {"bar": "missed, with an error in a change of 21% (23% among films), against a bar of 11% and 64% for predicting no change", "least_change_taken_as_resolved": "26%"}, "refractive index": {"bar": "missed, with an error in a change of 4.1% among films, against a bar of 3.5% and 19% for predicting no change", "least_change_taken_as_resolved": "7%"}, "dielectric constant κ": {"bar": "missed, with an error in a change of 37% (45% among films), against a bar of 15% and 90% for predicting no change", "least_change_taken_as_resolved": "45%"}, "Tauc gap": {"bar": "missed, with an error in a change of 23%, against a bar of 9% and 39% for predicting no change", "least_change_taken_as_resolved": "26%"}, "mean bond length": {"bar": "missed, with an error in a change of 2.7% among films, against a bar of 2% and 22% for predicting no change", "least_change_taken_as_resolved": "4%"}, "mean coordination number": {"bar": "missed, with an error in a change of 13% (15% among films), against a bar of 10% and 69% for predicting no change", "least_change_taken_as_resolved": "17%"}}}, "atoms_in_the_cell": {"B": 5, "N": 47, "O": 9, "Si": 36}, "density_g_per_cm3": 2.918, "youngs_modulus_gpa": 227.26, "mean_coordination": 3.878, "mean_bond_length_angstrom": 1.701, "formation_energy_ev_per_atom": -1.305, "static_dielectric_constant": 7.56, "refractive_index": 1.953, "tauc_gap_ev": 4.869, "bulk_modulus_gpa": 151.385, "shear_modulus_gpa": 90.919, "electronic_dielectric_constant": 3.717, "hse06_gap_between_levels_at_gamma_ev": 4.462, "failures": [], "structure_from_the_learned_potential": {"cubic_cell_side_angstrom": 10.219, "positions_angstrom": {"B": [[7.866, 9.721, 2.543], [2.148, 2.969, 9.284], [8.668, 3.066, 1.322], [1.184, 5.115, 4.847], [3.437, 2.635, 5.644]], "N": [[5.126, 4.863, 3.753], [3.991, 9.336, 1.04], [5.825, 2.369, 3.112], [7.102, 0.219, 8.098], [3.313, 6.631, 7.017], [8.297, 2.275, 8.83], [7.77, 6.405, 0.302], [6.367, 8.824, 10.175], [9.878, 5.715, 8.615], [9.669, 8.252, 9.683], [7.728, 5.974, 3.064], [1.059, 4.892, 6.264], [0.692, 8.019, 4.1], [8.785, 0.326, 3.41], [2.597, 7.64, 2.59], [4.005, 6.961, 10.165], [9.039, 6.346, 5.706], [6.469, 10.027, 2.418], [10.084, 0.477, 8.583], [0.625, 8.293, 6.926], [2.159, 8.733, 8.743], [2.567, 5.503, 4.575], [0.836, 2.213, 2.666], [6.182, 6.724, 5.494], [8.291, 8.571, 1.845], [2.376, 4.429, 2.071], [2.99, 4.123, 9.563], [6.325, 3.293, 5.948], [3.581, 1.331, 6.241], [5.976, 1.448, 0.409], [0.609, 9.673, 1.781], [3.158, 2.825, 4.236], [2.168, 0.263, 3.875], [9.542, 4.235, 1.515], [7.395, 3.663, 1.254], [0.285, 5.313, 3.783], [4.475, 9.994, 8.69], [3.71, 3.82, 6.474], [5.613, 7.275, 2.273], [9.067, 1.666, 1.064], [4.945, 4.208, 0.835], [8.792, 1.428, 6.117], [0.948, 2.837, 10.099], [5.338, 5.261, 8.087], [8.45, 8.804, 5.589], [5.302, 2.382, 8.259], [8.071, 3.756, 4.332]], "O": [[6.695, 0.575, 5.014], [3.327, 2.064, 1.65], [0.239, 6.923, 1.667], [8.859, 3.961, 6.877], [3.119, 8.949, 5.991], [4.553, 10.135, 4.085], [5.538, 8.052, 7.547], [2.583, 1.864, 8.592], [7.831, 7.368, 7.856]], "Si": [[2.419, 1.779, 3.073], [5.263, 3.724, 7.228], [9.778, 1.827, 9.71], [5.609, 10.059, 0.926], [9.812, 5.23, 7.085], [0.853, 3.567, 1.56], [4.376, 5.269, 9.629], [6.038, 9.225, 8.543], [1.642, 9.074, 3.065], [3.583, 8.791, 9.652], [8.826, 5.299, 4.197], [8.269, 0.206, 5.024], [8.114, 5.215, 1.478], [2.742, 5.205, 6.301], [3.349, 0.053, 5.134], [0.461, 9.056, 8.561], [9.972, 0.918, 2.313], [8.065, 3.006, 5.896], [3.383, 3.601, 0.953], [6.269, 3.61, 4.238], [2.341, 8.095, 7.128], [6.079, 6.322, 3.654], [9.974, 7.967, 5.493], [5.855, 0.743, 3.66], [5.079, 6.625, 6.979], [8.809, 6.828, 9.133], [5.943, 2.88, 1.395], [6.97, 7.711, 1.109], [4.026, 7.659, 1.603], [3.976, 1.28, 7.974], [8.633, 0.933, 7.759], [6.673, 1.678, 9.05], [3.403, 4.431, 3.584], [1.135, 6.686, 3.032], [7.66, 7.373, 6.219], [9.849, 8.366, 1.159]]}}, "structure_relaxed_by_dft": {"cubic_cell_side_angstrom": 10.204, "positions_angstrom": {"B": [[7.857, 9.701, 2.54], [2.138, 2.976, 9.259], [8.646, 3.061, 1.323], [1.187, 5.116, 4.843], [3.429, 2.632, 5.634]], "N": [[5.125, 4.855, 3.743], [3.979, 9.325, 1.044], [5.803, 2.36, 3.11], [7.093, 0.226, 8.084], [3.313, 6.62, 7.023], [8.285, 2.273, 8.821], [7.754, 6.389, 0.294], [6.354, 8.815, 10.158], [9.878, 5.697, 8.617], [9.651, 8.242, 9.661], [7.718, 5.967, 3.063], [1.057, 4.901, 6.262], [0.687, 7.999, 4.091], [8.775, 0.324, 3.409], [2.589, 7.617, 2.584], [3.992, 6.967, 10.142], [9.026, 6.332, 5.697], [6.461, 10.002, 2.419], [10.078, 0.484, 8.574], [0.622, 8.289, 6.912], [2.155, 8.723, 8.73], [2.576, 5.498, 4.58], [0.835, 2.21, 2.664], [6.172, 6.722, 5.48], [8.281, 8.552, 1.844], [2.368, 4.428, 2.074], [2.984, 4.13, 9.535], [6.324, 3.3, 5.946], [3.575, 1.323, 6.224], [5.962, 1.449, 0.416], [0.611, 9.663, 1.77], [3.15, 2.824, 4.227], [2.167, 0.259, 3.869], [9.524, 4.232, 1.516], [7.374, 3.659, 1.257], [0.293, 5.306, 3.773], [4.467, 9.981, 8.675], [3.707, 3.81, 6.47], [5.603, 7.257, 2.263], [9.046, 1.661, 1.063], [4.934, 4.213, 0.825], [8.798, 1.429, 6.107], [0.948, 2.835, 10.089], [5.341, 5.259, 8.076], [8.432, 8.792, 5.588], [5.287, 2.372, 8.247], [8.068, 3.742, 4.32]], "O": [[6.685, 0.581, 5.015], [3.317, 2.069, 1.639], [0.236, 6.905, 1.648], [8.852, 3.95, 6.875], [3.112, 8.919, 5.975], [4.553, 10.093, 4.086], [5.542, 8.046, 7.53], [2.574, 1.865, 8.575], [7.826, 7.343, 7.849]], "Si": [[2.416, 1.778, 3.069], [5.259, 3.718, 7.223], [9.767, 1.829, 9.701], [5.593, 10.046, 0.931], [9.8, 5.221, 7.084], [0.85, 3.571, 1.567], [4.361, 5.274, 9.605], [6.033, 9.22, 8.529], [1.638, 9.058, 3.057], [3.577, 8.777, 9.641], [8.821, 5.282, 4.182], [8.26, 0.21, 5.022], [8.098, 5.207, 1.476], [2.739, 5.195, 6.302], [3.342, 0.042, 5.126], [0.462, 9.045, 8.547], [9.959, 0.915, 2.311], [8.06, 3.003, 5.889], [3.373, 3.608, 0.943], [6.26, 3.599, 4.232], [2.335, 8.077, 7.119], [6.076, 6.319, 3.652], [9.956, 7.955, 5.482], [5.843, 0.735, 3.658], [5.08, 6.619, 6.966], [8.802, 6.809, 9.127], [5.922, 2.879, 1.4], [6.957, 7.698, 1.104], [4.018, 7.648, 1.604], [3.964, 1.275, 7.956], [8.622, 0.936, 7.747], [6.658, 1.682, 9.043], [3.403, 4.428, 3.582], [1.131, 6.666, 3.015], [7.646, 7.362, 6.214], [9.834, 8.353, 1.151]]}}, "run_times": ["melt and quench on the learned potential PET-MAD-S 1.6 (with VASP's single points, to correct its pressure), 6 runs (97 atoms): 4,244 to 4,569 s each on 4 vCPUs (Intel Xeon).", "r²SCAN+rVV10 relaxation in VASP, 6 runs (97 atoms): 180 to 507 s each on 16 vCPUs (AMD EPYC, Intel Xeon).", "r²SCAN response to a field in VASP, 4 runs (97 atoms): 444 to 720 s each on 16 vCPUs (AMD EPYC, Intel Xeon).", "r²SCAN+rVV10 force constants in VASP, 4 runs (97 atoms): 368 to 619 s each on 16 vCPUs (AMD EPYC).", "r²SCAN+rVV10 elastic constants in VASP, 6 runs (97 atoms): 408 to 683 s each on 16 vCPUs (AMD EPYC, Intel Xeon).", "HSE06 levels in VASP, 4 runs (97 atoms): 65 to 130 s each on 16 vCPUs (AMD EPYC, Intel Xeon).", "r²SCAN optical spectrum in VASP, 4 runs (97 atoms): 202 to 447 s each on 16 vCPUs (AMD EPYC, Intel Xeon)."]}